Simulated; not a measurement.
{"formula": "CoNb4S8", "space_group": "P6_3/mmc", "property": "shifts of the vibrations at Γ with pressure", "method": {"name": "harmonic modes at Γ, from force constants by displacements in r²SCAN, in cells with 2% less and more volume, with the shape and atoms relaxed, in the same magnetic order", "program": "The DFT code, with our own scripts for the modes and their slopes", "known_error": "In our only test on a metal, Sb, the slope was nearly twice the measured one, while in 14 insulators without moments, half of 62 measured slopes, all under 10 cm⁻¹ per GPa, were met within 0.4."}, "notes": ["A Grüneisen parameter is −d ln ν/d ln V, and a slope is that times the frequency over the bulk modulus, both at zero pressure and 0 K.", "In our tests, two codes' Grüneisen parameters differed by up to 0.15 for lines above 170 cm⁻¹, and mostly by up to 0.4 for those from 90 to 150, and none under 90 was compared. For a line near 90 cm⁻¹ that pressure softens fast, they were −5.9 and −4.4.", "In our tests on 20 non-magnetic metals in r²SCAN, 1.5 times the k-points along each axis changed the highest line's Grüneisen parameter by 3% or less in 18, and by 10 and 14% in the other two.", "The k-points can move a metal's low modes far: in our tests a denser mesh raised one by half in one metal, and made a large imaginary one real in another.", "The remaining notes are on the crystal's structure and ground state.", "Without a U, r²SCAN can turn an insulating sulfide or selenide with moments into a metal, as r²SCAN did GaV₄S₈ in our tests, though most such metals had no gap in HSE06 either.", "r²SCAN can give a metal moments that are too large, or that the real one lacks, and can choose the wrong order."], "caution": "Some of these results are doubtful; see the notes after them.", "structure": {"cell": {"a": 6.693, "c": 11.975}, "sites": [["Co", "2a", 0, 0, 0], ["Nb", "2b", 0, 0, 0.25], ["Nb", "6h", 0.4929, 0.9858, 0.25], ["S", "4f", "1/3", "2/3", 0.1166], ["S", "12k", 0.1667, 0.3334, 0.621]], "relaxed_in": "r²SCAN", "starting_structure": "a calculated one from the Materials Project"}, "values": {"highest_mode_slope_cm-1_per_GPa": 4.0, "highest_mode_gruneisen_parameter": 0.68, "least_gruneisen_parameter_of_modes_from_50_cm-1": 0.33, "modes": [{"frequency_cm-1": 56, "symmetry": "E2g", "allowed_in": "Raman", "gruneisen_parameter": 3.3, "slope_cm-1_per_GPa": 2.6, "kinetic_energy_and_motion": "Nb 63%, S 37%"}, {"frequency_cm-1": 85, "symmetry": "B1g", "allowed_in": "neither Raman nor infrared", "gruneisen_parameter": 3.1, "slope_cm-1_per_GPa": 3.6, "kinetic_energy_and_motion": "Nb 65%, S 35%"}, {"frequency_cm-1": 131, "symmetry": "E1u", "allowed_in": "infrared", "gruneisen_parameter": 2.4, "slope_cm-1_per_GPa": 4.3, "kinetic_energy_and_motion": "Co 53%, Nb 38%"}, {"frequency_cm-1": 138, "symmetry": "E2u", "allowed_in": "neither Raman nor infrared", "gruneisen_parameter": 2.5, "slope_cm-1_per_GPa": 4.9, "kinetic_energy_and_motion": "Co 92%"}, {"frequency_cm-1": 144, "symmetry": "E2g", "allowed_in": "Raman", "gruneisen_parameter": 1.2, "slope_cm-1_per_GPa": 2.5, "kinetic_energy_and_motion": "Nb 63%, S 37%"}, {"frequency_cm-1": 148, "symmetry": "E1u", "allowed_in": "infrared", "gruneisen_parameter": 1.1, "slope_cm-1_per_GPa": 2.2, "kinetic_energy_and_motion": "Nb 60%, S 38%"}, {"frequency_cm-1": 154, "symmetry": "E1g", "allowed_in": "Raman", "gruneisen_parameter": 0.8, "slope_cm-1_per_GPa": 1.7, "kinetic_energy_and_motion": "Nb 70%, S 30%"}, {"frequency_cm-1": 157, "symmetry": "A2g", "allowed_in": "neither Raman nor infrared", "gruneisen_parameter": 0.5, "slope_cm-1_per_GPa": 1.0, "kinetic_energy_and_motion": "Nb 69%, S 31%"}, {"frequency_cm-1": 158, "symmetry": "B1g", "allowed_in": "neither Raman nor infrared", "gruneisen_parameter": 1.0, "slope_cm-1_per_GPa": 2.2, "kinetic_energy_and_motion": "Nb 69%, S 31%"}, {"frequency_cm-1": 158, "symmetry": "E2g", "allowed_in": "Raman", "gruneisen_parameter": 1.3, "slope_cm-1_per_GPa": 2.9, "kinetic_energy_and_motion": "Nb 83%, S 17%"}, {"frequency_cm-1": 160, "symmetry": "A2u", "allowed_in": "infrared", "gruneisen_parameter": 1.8, "slope_cm-1_per_GPa": 4.0, "kinetic_energy_and_motion": "Nb 65%, S 20%"}, {"frequency_cm-1": 164, "symmetry": "B2u", "allowed_in": "neither Raman nor infrared", "gruneisen_parameter": 2.2, "slope_cm-1_per_GPa": 5.0, "kinetic_energy_and_motion": "Nb 70%, S 16%"}, {"frequency_cm-1": 167, "symmetry": "B1u", "allowed_in": "neither Raman nor infrared", "gruneisen_parameter": 0.7, "slope_cm-1_per_GPa": 1.6, "kinetic_energy_and_motion": "Nb 75%, S 25%"}, {"frequency_cm-1": 167, "symmetry": "E2u", "allowed_in": "neither Raman nor infrared", "gruneisen_parameter": 1.0, "slope_cm-1_per_GPa": 2.2, "kinetic_energy_and_motion": "Nb 76%, S 23%"}, {"frequency_cm-1": 177, "symmetry": "A2u", "allowed_in": "infrared", "gruneisen_parameter": 2.95, "slope_cm-1_per_GPa": 7.3, "kinetic_energy_and_motion": "Co 73%, Nb 17%"}, {"frequency_cm-1": 179, "symmetry": "E1u", "allowed_in": "infrared", "gruneisen_parameter": 2.12, "slope_cm-1_per_GPa": 5.3, "kinetic_energy_and_motion": "Nb 60%, Co 35%"}, {"frequency_cm-1": 181, "symmetry": "A1g", "allowed_in": "Raman", "gruneisen_parameter": 1.56, "slope_cm-1_per_GPa": 4.0, "kinetic_energy_and_motion": "Nb 83%, S 17%"}, {"frequency_cm-1": 184, "symmetry": "B2u", "allowed_in": "neither Raman nor infrared", "gruneisen_parameter": 3.16, "slope_cm-1_per_GPa": 8.1, "kinetic_energy_and_motion": "Co 84%; stretches Co–S"}, {"frequency_cm-1": 255, "symmetry": "E1g", "allowed_in": "Raman", "gruneisen_parameter": 0.84, "slope_cm-1_per_GPa": 3.0, "kinetic_energy_and_motion": "S 100%"}, {"frequency_cm-1": 257, "symmetry": "E2u", "allowed_in": "neither Raman nor infrared", "gruneisen_parameter": 0.93, "slope_cm-1_per_GPa": 3.3, "kinetic_energy_and_motion": "S 94%"}, {"frequency_cm-1": 275, "symmetry": "B2g", "allowed_in": "neither Raman nor infrared", "gruneisen_parameter": 0.8, "slope_cm-1_per_GPa": 3.1, "kinetic_energy_and_motion": "S 100%"}, {"frequency_cm-1": 284, "symmetry": "A2g", "allowed_in": "neither Raman nor infrared", "gruneisen_parameter": 1.44, "slope_cm-1_per_GPa": 5.7, "kinetic_energy_and_motion": "S 69%, Nb 31%; stretches Nb–S"}, {"frequency_cm-1": 287, "symmetry": "E1g", "allowed_in": "Raman", "gruneisen_parameter": 1.14, "slope_cm-1_per_GPa": 4.6, "kinetic_energy_and_motion": "S 98%"}, {"frequency_cm-1": 290, "symmetry": "B1u", "allowed_in": "neither Raman nor infrared", "gruneisen_parameter": 1.46, "slope_cm-1_per_GPa": 5.9, "kinetic_energy_and_motion": "S 75%, Nb 25%; stretches Nb–S"}, {"frequency_cm-1": 290, "symmetry": "A1u", "allowed_in": "neither Raman nor infrared", "gruneisen_parameter": 0.95, "slope_cm-1_per_GPa": 3.9, "kinetic_energy_and_motion": "S 100%"}, {"frequency_cm-1": 295, "symmetry": "E2u", "allowed_in": "neither Raman nor infrared", "gruneisen_parameter": 0.52, "slope_cm-1_per_GPa": 2.1, "kinetic_energy_and_motion": "S 99%"}, {"frequency_cm-1": 297, "symmetry": "E1g", "allowed_in": "Raman", "gruneisen_parameter": 0.62, "slope_cm-1_per_GPa": 2.6, "kinetic_energy_and_motion": "S 94%; stretches Nb–S"}, {"frequency_cm-1": 303, "symmetry": "E2u", "allowed_in": "neither Raman nor infrared", "gruneisen_parameter": 1.37, "slope_cm-1_per_GPa": 5.8, "kinetic_energy_and_motion": "S 98%"}, {"frequency_cm-1": 305, "symmetry": "E2g", "allowed_in": "Raman", "gruneisen_parameter": 0.8, "slope_cm-1_per_GPa": 3.4, "kinetic_energy_and_motion": "S 66%, Nb 34%; stretches Nb–S"}, {"frequency_cm-1": 308, "symmetry": "E1u", "allowed_in": "infrared", "gruneisen_parameter": 0.76, "slope_cm-1_per_GPa": 3.3, "kinetic_energy_and_motion": "S 67%, Nb 32%; stretches Nb–S"}, {"frequency_cm-1": 315, "symmetry": "A2u", "allowed_in": "infrared", "gruneisen_parameter": 1.23, "slope_cm-1_per_GPa": 5.4, "kinetic_energy_and_motion": "S 96%; stretches Nb–S and Co–S"}, {"frequency_cm-1": 323, "symmetry": "B1g", "allowed_in": "neither Raman nor infrared", "gruneisen_parameter": 0.86, "slope_cm-1_per_GPa": 3.9, "kinetic_energy_and_motion": "S 93%; stretches Nb–S"}, {"frequency_cm-1": 331, "symmetry": "E1u", "allowed_in": "infrared", "gruneisen_parameter": 0.9, "slope_cm-1_per_GPa": 4.2, "kinetic_energy_and_motion": "S 88%; stretches Nb–S"}, {"frequency_cm-1": 334, "symmetry": "E2g", "allowed_in": "Raman", "gruneisen_parameter": 0.86, "slope_cm-1_per_GPa": 4.0, "kinetic_energy_and_motion": "S 92%; stretches Nb–S"}, {"frequency_cm-1": 343, "symmetry": "E1g", "allowed_in": "Raman", "gruneisen_parameter": 0.72, "slope_cm-1_per_GPa": 3.4, "kinetic_energy_and_motion": "S 78%, Nb 22%; stretches Nb–S"}, {"frequency_cm-1": 345, "symmetry": "B2u", "allowed_in": "neither Raman nor infrared", "gruneisen_parameter": 0.95, "slope_cm-1_per_GPa": 4.6, "kinetic_energy_and_motion": "S 97%"}, {"frequency_cm-1": 347, "symmetry": "E2u", "allowed_in": "neither Raman nor infrared", "gruneisen_parameter": 0.79, "slope_cm-1_per_GPa": 3.8, "kinetic_energy_and_motion": "S 78%, Nb 22%; stretches Nb–S"}, {"frequency_cm-1": 348, "symmetry": "A1g", "allowed_in": "Raman", "gruneisen_parameter": 0.63, "slope_cm-1_per_GPa": 3.0, "kinetic_energy_and_motion": "S 100%"}, {"frequency_cm-1": 351, "symmetry": "E2g", "allowed_in": "Raman", "gruneisen_parameter": 0.56, "slope_cm-1_per_GPa": 2.7, "kinetic_energy_and_motion": "S 70%, Nb 30%; stretches Nb–S"}, {"frequency_cm-1": 352, "symmetry": "E1u", "allowed_in": "infrared", "gruneisen_parameter": 0.5, "slope_cm-1_per_GPa": 2.5, "kinetic_energy_and_motion": "S 66%, Nb 34%; stretches Nb–S"}, {"frequency_cm-1": 356, "symmetry": "B2u", "allowed_in": "neither Raman nor infrared", "gruneisen_parameter": 0.6, "slope_cm-1_per_GPa": 3.0, "kinetic_energy_and_motion": "S 97%; stretches Nb–S"}, {"frequency_cm-1": 357, "symmetry": "A2u", "allowed_in": "infrared", "gruneisen_parameter": 1.01, "slope_cm-1_per_GPa": 5.1, "kinetic_energy_and_motion": "S 74%, Nb 25%; stretches Nb–S"}, {"frequency_cm-1": 363, "symmetry": "E2g", "allowed_in": "Raman", "gruneisen_parameter": 0.73, "slope_cm-1_per_GPa": 3.7, "kinetic_energy_and_motion": "S 81%, Nb 19%; stretches Nb–S"}, {"frequency_cm-1": 363, "symmetry": "B1g", "allowed_in": "neither Raman nor infrared", "gruneisen_parameter": 0.77, "slope_cm-1_per_GPa": 3.9, "kinetic_energy_and_motion": "S 76%, Nb 24%; stretches Nb–S"}, {"frequency_cm-1": 373, "symmetry": "A1g", "allowed_in": "Raman", "gruneisen_parameter": 0.88, "slope_cm-1_per_GPa": 4.6, "kinetic_energy_and_motion": "S 92%; stretches Nb–S"}, {"frequency_cm-1": 376, "symmetry": "E1u", "allowed_in": "infrared", "gruneisen_parameter": 0.91, "slope_cm-1_per_GPa": 4.8, "kinetic_energy_and_motion": "S 88%; stretches Nb–S"}, {"frequency_cm-1": 392, "symmetry": "A1g", "allowed_in": "Raman", "gruneisen_parameter": 0.33, "slope_cm-1_per_GPa": 1.8, "kinetic_energy_and_motion": "S 91%; stretches Nb–S"}, {"frequency_cm-1": 395, "symmetry": "A2u", "allowed_in": "infrared", "gruneisen_parameter": 0.5, "slope_cm-1_per_GPa": 2.8, "kinetic_energy_and_motion": "S 63%, Nb 37%; stretches Nb–S"}, {"frequency_cm-1": 397, "symmetry": "B2u", "allowed_in": "neither Raman nor infrared", "gruneisen_parameter": 0.39, "slope_cm-1_per_GPa": 2.1, "kinetic_energy_and_motion": "S 88%; stretches Nb–S"}, {"frequency_cm-1": 416, "symmetry": "B1g", "allowed_in": "neither Raman nor infrared", "gruneisen_parameter": 0.68, "slope_cm-1_per_GPa": 4.0, "kinetic_energy_and_motion": "S 65%, Nb 35%; stretches Nb–S"}], "bulk_modulus_GPa": 72, "percent_change_of_axes_for_1_percent_of_volume": {"a": 0.22, "c": 0.56}}, "ground_state": {"method": "r²SCAN", "program": "dft", "energy_above_hull_meV_per_atom": 0, "magnetic_order": "antiferromagnetic"}, "notes_on_the_results": {"notes": ["If it's really a metal, free electrons largely hide the infrared lines.", "A separate calculation of its harmonic spectrum, by frozen waves, found no imaginary mode at its own wavevectors."]}, "run_times": {"this_property": ["r²SCAN relaxation in a fixed cell, 5 runs (26 atoms, 320 k-points, spin-polarised): from 46 s (3 steps) to 1.8 min (4 steps) on 16 vCPUs (AMD EPYC), summing to 6.0 min.", "r²SCAN finite-difference Γ-point phonons with their ground state, 3 runs (26 atoms, 320 k-points, spin-polarised): 55 to 76 min each on 16 vCPUs (AMD EPYC), summing to 3.2 h.", "Together these used 53 vCPU-hours."]}}